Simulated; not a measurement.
{"material": "amorphous Ge₀.₉Al₀.₁O₁.₉₅ on InAs", "family": "amorphous insulators on silicon, germanium and other cubic channels", "design": {"channel": "InAs", "host": "Ge", "guest": "Al", "share": 0.1, "nitrogen": 0}, "what": "one periodic stack of amorphous Ge₀.₉Al₀.₁O₁.₉₅ and InAs(001), with two interfaces", "formula": "Al6In48As40Ge52O125", "method": "A stack is periodic, with two abrupt interfaces on InAs(001), and has no native oxide, interlayer, hydrogen or fixed charge. Both of the channel's faces end in In. The insulator has just enough extra anions to take the electrons of the faces' cut bonds. The insulator was melted and quenched between the faces by the learned potential PET-MAD, with every mass set to 25 u, under restraints that keep the channel whole, its back bonds free of anions, the anions apart and the film unpolarised. Then r²SCAN relaxed it for up to about eight steps at one k-point, with the channel's inner planes held, and lined up the two sides by the potentials at their atoms. The insulator's edges are medians over 6 cells of the glass alone, which PET-MAD quenched and r²SCAN relaxed. They are from PBE0 with 1/ε∞ of exact exchange, in one snapshot of PET-MAD's zero-point and 300 K vibrations. The channel's edges are HSE06's at r²SCAN's lattice, with the valence edge raised as spin–orbit coupling raises r²SCAN's. The code is our DFT code, but for the channel's lattice and spin–orbit shift and the glass's ε∞, which are VASP's.", "check_against_measurements": {"summary": "This method failed its check, against internal photoemission from one group on 12 channels and photoemission from seven groups on silicon. Between channels, a change in the insulator's conduction edge over the channel's valence edge was 0.68 eV off (root mean square), where 0.5 was allowed and predicting no change gives 0.70. A change of insulator was 0.69 eV off for electrons, against 0.64, and 0.87 for holes, against 0.92. Without silica, both were about twice as far off as predicting no change. Against internal photoemission, the conduction edges of insulators other than silica lay 0.5 eV too low on silicon, on average, and 0.5 eV too high on germanium. Barriers for holes were 0.7 eV too high on average, and Al₂O₃'s and HfO₂'s on silicon 0.9 to 2.3 eV too high. Nine of the alloy channels weren't compared, SiGe among them. The channel's gap, which the barrier for electrons subtracts, is unchecked, as are the density, the permittivity and the bonds.", "properties": {}}, "caveats": ["The potential feels no long-range field, and it sets where the ions near the interface end up, and so the interface's dipole. Melting eight pairs again in r²SCAN moved their mean barriers by up to 0.7 eV, and the standard errors leave that out.", "A stack has a gap if r²SCAN gives it over 0.3 eV at its one k-point. The others are averaged in, and the mean is unsound if they are the majority.", "By our own rule, a cell is partly crystallised if its cations' strongest Bragg peak is over half a perfect crystal's. Glassy ones have 0.15 to 0.4 of it, and some lie between.", "The hybrid's gaps of these glasses can miss those of real films by about 2 eV either way. Silica's is 9.9 eV against a measured 8.9 (Afanas'ev and Stesmans, 2000)."], "this_stack": {"electron_barrier_ev": 2.338, "hole_barrier_ev": 4.18, "r2scan_gap_at_one_k_point_ev": 1.255}, "mean_of_all_stacks": {"electron_barrier_ev": 2.31, "hole_barrier_ev": 4.208, "percent_with_a_gap": 80.0}, "partly_crystallised": false, "strongest_bragg_peak_of_the_cations": 0.139, "mean_atom_of_the_channel_faces": {"bonds_to_insulator_anions": 2.688, "bonds_to_insulator_cations": 0.312, "bonds_along_the_face": 0.0, "share_with_under_four_bonds": 0.0}, "largest_force_left_ev_angstrom": 0.101, "quench_ps": 13.8, "structure_from_learned_potential": {"lattice_angstrom": [[12.219, 0.0, 0.0], [0.0, 12.219, 0.0], [0.0, 0.0, 35.557]], "sites_fractional": [["In", 0.0154, 0.0169, 0.4421], ["In", 0.2613, 0.2363, 0.4272], ["In", 0.0439, 0.5295, 0.4261], ["In", 0.2623, 0.7699, 0.4167], ["In", 0.5141, 0.0173, 0.4234], ["In", 0.7269, 0.2439, 0.4312], ["In", 0.4548, 0.4867, 0.435], ["In", 0.7928, 0.7648, 0.4295], ["As", 0.1375, 0.3751, 0.3863], ["As", 0.3873, 0.134, 0.3802], ["As", 0.1146, 0.8915, 0.3862], ["As", 0.382, 0.6255, 0.3836], ["As", 0.6166, 0.3907, 0.3919], ["As", 0.8779, 0.1304, 0.3939], ["As", 0.6425, 0.8767, 0.3889], ["As", 0.8903, 0.6287, 0.385], ["In", 0.9998, 0.2534, 0.3459], ["In", 0.2517, 0.0033, 0.3439], ["In", 0.0066, 0.7583, 0.3422], ["In", 0.2521, 0.5012, 0.342], ["In", 0.5115, 0.2643, 0.3425], ["In", 0.759, 0.0075, 0.3451], ["In", 0.5108, 0.758, 0.3439], ["In", 0.751, 0.5036, 0.3454], ["As", 0.125, 0.125, 0.3007], ["As", 0.375, 0.375, 0.3007], ["As", 0.125, 0.625, 0.3007], ["As", 0.375, 0.875, 0.3007], ["As", 0.625, 0.125, 0.3007], ["As", 0.875, 0.375, 0.3007], ["As", 0.625, 0.625, 0.3007], ["As", 0.875, 0.875, 0.3007], ["In", 0.0, 0.0, 0.2577], ["In", 0.25, 0.25, 0.2577], ["In", 0.0, 0.5, 0.2577], ["In", 0.25, 0.75, 0.2577], ["In", 0.5, 0.0, 0.2577], ["In", 0.75, 0.25, 0.2577], ["In", 0.5, 0.5, 0.2577], ["In", 0.75, 0.75, 0.2577], ["As", 0.125, 0.375, 0.2148], ["As", 0.375, 0.125, 0.2148], ["As", 0.125, 0.875, 0.2148], ["As", 0.375, 0.625, 0.2148], ["As", 0.625, 0.375, 0.2148], ["As", 0.875, 0.125, 0.2148], ["As", 0.625, 0.875, 0.2148], ["As", 0.875, 0.625, 0.2148], ["In", 0.0, 0.25, 0.1718], ["In", 0.25, 0.0, 0.1718], ["In", 0.0, 0.75, 0.1718], ["In", 0.25, 0.5, 0.1718], ["In", 0.5, 0.25, 0.1718], ["In", 0.75, 0.0, 0.1718], ["In", 0.5, 0.75, 0.1718], ["In", 0.75, 0.5, 0.1718], ["As", 0.125, 0.125, 0.1289], ["As", 0.375, 0.375, 0.1289], ["As", 0.125, 0.625, 0.1289], ["As", 0.375, 0.875, 0.1289], ["As", 0.625, 0.125, 0.1289], ["As", 0.875, 0.375, 0.1289], ["As", 0.625, 0.625, 0.1289], ["As", 0.875, 0.875, 0.1289], ["In", 0.0047, 0.0008, 0.0856], ["In", 0.2356, 0.2629, 0.0854], ["In", 0.9952, 0.5078, 0.0846], ["In", 0.2484, 0.7503, 0.0871], ["In", 0.5139, 0.9908, 0.0852], ["In", 0.7514, 0.2505, 0.0852], ["In", 0.5024, 0.498, 0.089], ["In", 0.7474, 0.7549, 0.0845], ["As", 0.1215, 0.397, 0.0397], ["As", 0.3747, 0.1257, 0.0532], ["As", 0.1339, 0.8776, 0.0427], ["As", 0.3748, 0.62, 0.0477], ["As", 0.6111, 0.3693, 0.0453], ["As", 0.8902, 0.134, 0.0422], ["As", 0.634, 0.8717, 0.0358], ["As", 0.8749, 0.6382, 0.0386], ["In", 0.9946, 0.2744, 0.9951], ["In", 0.2861, 0.9908, 0.004], ["In", 0.9994, 0.7778, 0.9967], ["In", 0.2608, 0.5192, 0.9939], ["In", 0.4548, 0.2419, 0.9979], ["In", 0.7927, 0.9913, 0.9982], ["In", 0.4874, 0.7285, 0.9983], ["In", 0.7188, 0.517, 0.0073], ["O", 0.8952, 0.2393, 0.8637], ["O", 0.6561, 0.9422, 0.7774], ["Ge", 0.059, 0.2198, 0.6645], ["O", 0.3336, 0.3549, 0.9782], ["Al", 0.8925, 0.4834, 0.7652], ["O", 0.5849, 0.307, 0.9684], ["Ge", 0.8808, 0.0968, 0.8697], ["O", 0.5624, 0.0979, 0.7235], ["Ge", 0.4654, 0.8348, 0.6497], ["Ge", 0.3645, 0.9097, 0.4812], ["O", 0.9084, 0.8834, 0.4553], ["O", 0.8281, 0.3057, 0.9667], ["Ge", 0.3147, 0.9423, 0.7207], ["O", 0.4801, 0.5874, 0.4808], ["Ge", 0.1342, 0.7668, 0.6975], ["O", 0.2, 0.43, 0.9282], ["O", 0.5716, 0.1606, 0.4538], ["O", 0.3184, 0.3601, 0.8228], ["Ge", 0.1951, 0.513, 0.5562], ["O", 0.132, 0.2265, 0.9675], ["Ge", 0.1849, 0.0966, 0.4989], ["Ge", 0.7001, 0.2336, 0.957], ["O", 0.0561, 0.5805, 0.8965], ["Ge", 0.9515, 0.7245, 0.8111], ["O", 0.5096, 0.9389, 0.4853], ["Ge", 0.6245, 0.2696, 0.8046], ["O", 0.4547, 0.3172, 0.5983], ["Ge", 0.8484, 0.3556, 0.8399], ["O", 0.9604, 0.1603, 0.5755], ["Al", 0.2583, 0.3476, 0.4967], ["Ge", 0.799, 0.7811, 0.874], ["O", 0.5072, 0.3258, 0.5186], ["O", 0.9009, 0.8766, 0.8816], ["O", 0.2654, 0.3986, 0.5425], ["O", 0.1323, 0.1739, 0.6253], ["O", 0.9762, 0.3422, 0.6631], ["O", 0.0206, 0.7745, 0.9378], ["O", 0.1494, 0.6531, 0.4536], ["O", 0.994, 0.4076, 0.591], ["Ge", 0.948, 0.4535, 0.635], ["Ge", 0.4904, 0.3419, 0.6451], ["O", 0.7694, 0.7245, 0.9182], ["O", 0.9253, 0.9238, 0.9667], ["Ge", 0.4268, 0.6178, 0.5235], ["Ge", 0.2922, 0.079, 0.9297], ["O", 0.8895, 0.047, 0.8237], ["Ge", 0.4275, 0.406, 0.7955], ["O", 0.0425, 0.7422, 0.5901], ["O", 0.1108, 0.8049, 0.519], ["Ge", 0.9785, 0.9738, 0.7947], ["O", 0.8074, 0.6695, 0.7068], ["O", 0.9945, 0.7923, 0.6859], ["Ge", 0.5434, 0.8032, 0.5742], ["O", 0.6904, 0.8524, 0.8558], ["O", 0.1236, 0.3745, 0.481], ["Ge", 0.6742, 0.7181, 0.6423], ["Ge", 0.5104, 0.3962, 0.5615], ["O", 0.1384, 0.2931, 0.782], ["Ge", 0.9908, 0.9211, 0.9182], ["Al", 0.699, 0.5884, 0.7231], ["Ge", 0.2358, 0.2994, 0.9466], ["O", 0.4978, 0.3973, 0.9006], ["Al", 0.0951, 0.573, 0.7611], ["O", 0.6046, 0.827, 0.664], ["O", 0.9709, 0.1149, 0.6779], ["O", 0.3072, 0.7738, 0.4791], ["O", 0.5513, 0.1588, 0.913], ["Ge", 0.9216, 0.2947, 0.5701], ["Ge", 0.3612, 0.6692, 0.9158], ["O", 0.2324, 0.7255, 0.9091], ["O", 0.1668, 0.1007, 0.4442], ["O", 0.0738, 0.5415, 0.5308], ["Ge", 0.9, 0.6963, 0.6721], ["O", 0.3832, 0.1076, 0.9679], ["O", 0.0232, 0.4573, 0.7389], ["Ge", 0.6163, 0.9842, 0.5168], ["O", 0.5131, 0.4897, 0.8236], ["O", 0.587, 0.627, 0.7501], ["O", 0.9834, 0.3845, 0.9321], ["O", 0.5871, 0.9419, 0.9256], ["Ge", 0.7177, 0.3852, 0.613], ["Ge", 0.06, 0.3136, 0.7417], ["O", 0.3352, 0.3867, 0.4558], ["O", 0.5158, 0.309, 0.7745], ["O", 0.5557, 0.02, 0.847], ["O", 0.9019, 0.8716, 0.542], ["O", 0.7434, 0.988, 0.4946], ["Ge", 0.613, 0.0418, 0.8914], ["O", 0.7941, 0.2823, 0.5923], ["O", 0.3985, 0.9181, 0.6809], ["O", 0.9609, 0.6153, 0.7783], ["O", 0.9943, 0.5895, 0.6487], ["O", 0.7195, 0.2811, 0.4877], ["O", 0.4632, 0.7679, 0.9107], ["O", 0.3775, 0.5787, 0.8785], ["O", 0.3578, 0.687, 0.7823], ["Ge", 0.6073, 0.9089, 0.8208], ["Ge", 0.4696, 0.5987, 0.6687], ["O", 0.9203, 0.8437, 0.7863], ["Ge", 0.4449, 0.1464, 0.7078], ["Ge", 0.9142, 0.115, 0.7236], ["O", 0.2775, 0.2107, 0.9097], ["O", 0.969, 0.0654, 0.907], ["Ge", 0.5954, 0.2228, 0.4995], ["O", 0.9257, 0.4016, 0.8032], ["Ge", 0.0348, 0.8504, 0.5592], ["O", 0.394, 0.4827, 0.756], ["O", 0.8067, 0.4818, 0.6333], ["O", 0.407, 0.8726, 0.9763], ["O", 0.62, 0.6329, 0.9727], ["O", 0.3705, 0.9146, 0.7643], ["Ge", 0.1786, 0.3919, 0.8155], ["O", 0.7851, 0.0641, 0.7221], ["O", 0.2851, 0.8416, 0.8384], ["Ge", 0.373, 0.8175, 0.8011], ["O", 0.4282, 0.2442, 0.6742], ["O", 0.0781, 0.7395, 0.8334], ["O", 0.1294, 0.6245, 0.9755], ["O", 0.0853, 0.9637, 0.5842], ["O", 0.3206, 0.0885, 0.7176], ["O", 0.6989, 0.1678, 0.7855], ["O", 0.9313, 0.2509, 0.7408], ["O", 0.2866, 0.9904, 0.5093], ["Ge", 0.6835, 0.6163, 0.9286], ["O", 0.4308, 0.6984, 0.6363], ["O", 0.8534, 0.4503, 0.8777], ["O", 0.6329, 0.338, 0.6495], ["O", 0.6407, 0.4402, 0.5764], ["O", 0.0524, 0.0357, 0.4991], ["O", 0.4583, 0.7497, 0.5392], ["O", 0.1464, 0.6719, 0.7328], ["O", 0.3683, 0.9859, 0.902], ["O", 0.3672, 0.9175, 0.432], ["O", 0.7145, 0.2993, 0.9095], ["Ge", 0.5013, 0.5132, 0.8714], ["Ge", 0.0807, 0.4408, 0.9001], ["Ge", 0.574, 0.2826, 0.8901], ["O", 0.6153, 0.5877, 0.8871], ["O", 0.466, 0.8889, 0.6041], ["O", 0.6355, 0.8917, 0.5529], ["O", 0.7494, 0.0767, 0.8877], ["Ge", 0.1454, 0.8625, 0.8466], ["O", 0.1846, 0.8941, 0.7127], ["Al", 0.6765, 0.0642, 0.7531], ["O", 0.6236, 0.7031, 0.5963], ["Ge", 0.4464, 0.6163, 0.7529], ["O", 0.4052, 0.6556, 0.7072], ["O", 0.846, 0.6846, 0.8412], ["Ge", 0.8346, 0.8731, 0.4988], ["O", 0.5837, 0.1157, 0.5323], ["O", 0.1048, 0.3739, 0.8578], ["O", 0.4324, 0.4662, 0.6588], ["O", 0.3783, 0.6164, 0.9611], ["O", 0.9365, 0.5, 0.4685], ["O", 0.5435, 0.2444, 0.8446], ["O", 0.0015, 0.0364, 0.7519], ["Ge", 0.0111, 0.4353, 0.5028], ["O", 0.7696, 0.4831, 0.7433], ["O", 0.7111, 0.3656, 0.8261], ["O", 0.1804, 0.1523, 0.5472], ["O", 0.2725, 0.6194, 0.5274], ["O", 0.6214, 0.6032, 0.6716], ["O", 0.1945, 0.0051, 0.9548], ["Ge", 0.115, 0.6702, 0.9292], ["O", 0.118, 0.9112, 0.8914], ["O", 0.1386, 0.2636, 0.7035], ["O", 0.9267, 0.3375, 0.5239], ["O", 0.4458, 0.5239, 0.5596], ["Ge", 0.4504, 0.9001, 0.9296], ["Al", 0.1131, 0.6621, 0.6214], ["Ge", 0.8388, 0.3943, 0.923], ["O", 0.1874, 0.5543, 0.6017], ["O", 0.1911, 0.7243, 0.6556], ["Ge", 0.0925, 0.1075, 0.5819], ["O", 0.7585, 0.7579, 0.4859], ["O", 0.1712, 0.5217, 0.7973], ["O", 0.2804, 0.2085, 0.4879], ["O", 0.8136, 0.7344, 0.6348], ["O", 0.5047, 0.8105, 0.8184], ["Ge", 0.1864, 0.7054, 0.4976], ["O", 0.7674, 0.5054, 0.9464], ["O", 0.7027, 0.0994, 0.9676], ["O", 0.1093, 0.9632, 0.8137]]}, "structure_after_r2scan": {"lattice_angstrom": [[12.219, 0.0, 0.0], [0.0, 12.219, 0.0], [0.0, 0.0, 35.557]], "sites_fractional": [["In", 0.0058, 0.0096, 0.4442], ["In", 0.2401, 0.2339, 0.4281], ["In", 0.0278, 0.5236, 0.423], ["In", 0.257, 0.7623, 0.4147], ["In", 0.4978, 0.0139, 0.4231], ["In", 0.7216, 0.2425, 0.4349], ["In", 0.4541, 0.4716, 0.4332], ["In", 0.7754, 0.768, 0.4295], ["As", 0.1321, 0.375, 0.3843], ["As", 0.3735, 0.1334, 0.3811], ["As", 0.1089, 0.8878, 0.3872], ["As", 0.382, 0.6194, 0.3841], ["As", 0.6164, 0.3833, 0.3914], ["As", 0.8732, 0.1293, 0.3963], ["As", 0.6325, 0.879, 0.3885], ["As", 0.8773, 0.6299, 0.3861], ["In", 0.9954, 0.2495, 0.3461], ["In", 0.2471, 0.9989, 0.3439], ["In", 0.0026, 0.7543, 0.3428], ["In", 0.2516, 0.4999, 0.3416], ["In", 0.5053, 0.2569, 0.3432], ["In", 0.7572, 0.0071, 0.3458], ["In", 0.507, 0.7545, 0.3437], ["In", 0.7473, 0.4991, 0.345], ["As", 0.125, 0.125, 0.3007], ["As", 0.375, 0.375, 0.3007], ["As", 0.125, 0.625, 0.3007], ["As", 0.375, 0.875, 0.3007], ["As", 0.625, 0.125, 0.3007], ["As", 0.875, 0.375, 0.3007], ["As", 0.625, 0.625, 0.3007], ["As", 0.875, 0.875, 0.3007], ["In", 0.0, 0.0, 0.2577], ["In", 0.25, 0.25, 0.2577], ["In", 0.0, 0.5, 0.2577], ["In", 0.25, 0.75, 0.2577], ["In", 0.5, 0.0, 0.2577], ["In", 0.75, 0.25, 0.2577], ["In", 0.5, 0.5, 0.2577], ["In", 0.75, 0.75, 0.2577], ["As", 0.125, 0.375, 0.2148], ["As", 0.375, 0.125, 0.2148], ["As", 0.125, 0.875, 0.2148], ["As", 0.375, 0.625, 0.2148], ["As", 0.625, 0.375, 0.2148], ["As", 0.875, 0.125, 0.2148], ["As", 0.625, 0.875, 0.2148], ["As", 0.875, 0.625, 0.2148], ["In", 0.0, 0.25, 0.1718], ["In", 0.25, 0.0, 0.1718], ["In", 0.0, 0.75, 0.1718], ["In", 0.25, 0.5, 0.1718], ["In", 0.5, 0.25, 0.1718], ["In", 0.75, 0.0, 0.1718], ["In", 0.5, 0.75, 0.1718], ["In", 0.75, 0.5, 0.1718], ["As", 0.125, 0.125, 0.1289], ["As", 0.375, 0.375, 0.1289], ["As", 0.125, 0.625, 0.1289], ["As", 0.375, 0.875, 0.1289], ["As", 0.625, 0.125, 0.1289], ["As", 0.875, 0.375, 0.1289], ["As", 0.625, 0.625, 0.1289], ["As", 0.875, 0.875, 0.1289], ["In", 0.0055, 0.9974, 0.0849], ["In", 0.2405, 0.2566, 0.0853], ["In", 0.9988, 0.5023, 0.0842], ["In", 0.2521, 0.7456, 0.0869], ["In", 0.5168, 0.9865, 0.0847], ["In", 0.7505, 0.249, 0.0845], ["In", 0.5079, 0.4929, 0.0884], ["In", 0.749, 0.7502, 0.0839], ["As", 0.1166, 0.3794, 0.0388], ["As", 0.364, 0.1055, 0.0529], ["As", 0.1266, 0.8615, 0.042], ["As", 0.3672, 0.6039, 0.0479], ["As", 0.6036, 0.3557, 0.0435], ["As", 0.8802, 0.1187, 0.0406], ["As", 0.628, 0.8574, 0.0342], ["As", 0.8717, 0.6241, 0.038], ["In", 0.9897, 0.2505, 0.9939], ["In", 0.2772, 0.9651, 0.0022], ["In", 0.9992, 0.7518, 0.9951], ["In", 0.2551, 0.4938, 0.9939], ["In", 0.443, 0.2095, 0.9966], ["In", 0.7918, 0.9645, 0.9964], ["In", 0.4804, 0.7028, 0.9969], ["In", 0.718, 0.4988, 0.0074], ["O", 0.8885, 0.2012, 0.8615], ["O", 0.6349, 0.9009, 0.7738], ["Ge", 0.0425, 0.1844, 0.6614], ["O", 0.3295, 0.3275, 0.9759], ["Al", 0.8764, 0.4434, 0.7633], ["O", 0.5864, 0.2516, 0.9722], ["Ge", 0.87, 0.0587, 0.8653], ["O", 0.5469, 0.0569, 0.7194], ["Ge", 0.4453, 0.7897, 0.6498], ["Ge", 0.3588, 0.8917, 0.4822], ["O", 0.8921, 0.8808, 0.4564], ["O", 0.8193, 0.273, 0.9647], ["Ge", 0.2935, 0.8969, 0.7204], ["O", 0.4698, 0.5645, 0.4817], ["Ge", 0.117, 0.7191, 0.6944], ["O", 0.1904, 0.3974, 0.9262], ["O", 0.5676, 0.1486, 0.4539], ["O", 0.3032, 0.3138, 0.8208], ["Ge", 0.1923, 0.4804, 0.5506], ["O", 0.1303, 0.1984, 0.9694], ["Ge", 0.1856, 0.0769, 0.499], ["Ge", 0.6992, 0.1903, 0.9539], ["O", 0.0447, 0.5449, 0.895], ["Ge", 0.9387, 0.684, 0.8086], ["O", 0.5013, 0.9282, 0.4866], ["Ge", 0.6133, 0.2257, 0.8025], ["O", 0.4092, 0.2962, 0.598], ["Ge", 0.8365, 0.316, 0.8388], ["O", 0.9489, 0.1254, 0.5781], ["Al", 0.3045, 0.3028, 0.4984], ["Ge", 0.7858, 0.7435, 0.8709], ["O", 0.4622, 0.3033, 0.5171], ["O", 0.8854, 0.8407, 0.8791], ["O", 0.2891, 0.3788, 0.5413], ["O", 0.1242, 0.1393, 0.6243], ["O", 0.9629, 0.3076, 0.6578], ["O", 0.0076, 0.7399, 0.935], ["O", 0.1388, 0.6371, 0.4511], ["O", 0.966, 0.3706, 0.5834], ["Ge", 0.9217, 0.4107, 0.6279], ["Ge", 0.4709, 0.2953, 0.642], ["O", 0.7543, 0.6897, 0.9151], ["O", 0.9233, 0.8933, 0.9653], ["Ge", 0.414, 0.6038, 0.5228], ["Ge", 0.2828, 0.0467, 0.9275], ["O", 0.8913, 0.0137, 0.8191], ["Ge", 0.4141, 0.3622, 0.7948], ["O", 0.0307, 0.7147, 0.5879], ["O", 0.0896, 0.7746, 0.516], ["Ge", 0.9717, 0.9321, 0.7903], ["O", 0.7941, 0.6215, 0.7034], ["O", 0.9777, 0.7455, 0.6829], ["Ge", 0.5246, 0.7856, 0.5734], ["O", 0.6786, 0.8134, 0.8513], ["O", 0.1559, 0.3104, 0.4829], ["Ge", 0.6543, 0.6804, 0.6389], ["Ge", 0.4584, 0.3785, 0.5609], ["O", 0.1202, 0.2494, 0.7807], ["Ge", 0.9775, 0.8848, 0.9156], ["Al", 0.6837, 0.544, 0.7199], ["Ge", 0.2303, 0.2695, 0.9454], ["O", 0.4876, 0.3512, 0.8998], ["Al", 0.0798, 0.5288, 0.759], ["O", 0.5855, 0.7851, 0.663], ["O", 0.9524, 0.0799, 0.6741], ["O", 0.3014, 0.7545, 0.4775], ["O", 0.545, 0.1173, 0.9109], ["Ge", 0.906, 0.2521, 0.5622], ["Ge", 0.3495, 0.6337, 0.9145], ["O", 0.2208, 0.6899, 0.9073], ["O", 0.1555, 0.0953, 0.4461], ["O", 0.0732, 0.48, 0.524], ["Ge", 0.8821, 0.652, 0.6678], ["O", 0.3727, 0.0761, 0.966], ["O", 0.0063, 0.414, 0.7373], ["Ge", 0.6021, 0.9762, 0.5195], ["O", 0.4966, 0.4468, 0.8237], ["O", 0.5709, 0.5801, 0.7469], ["O", 0.9738, 0.3525, 0.9307], ["O", 0.5788, 0.903, 0.922], ["Ge", 0.6906, 0.3354, 0.6034], ["Ge", 0.0423, 0.2707, 0.7403], ["O", 0.3466, 0.3586, 0.4539], ["O", 0.5049, 0.2697, 0.7733], ["O", 0.5329, 0.9728, 0.8449], ["O", 0.8923, 0.8547, 0.543], ["O", 0.7333, 0.9803, 0.5005], ["Ge", 0.602, 0.0015, 0.8871], ["O", 0.769, 0.2457, 0.5767], ["O", 0.385, 0.8726, 0.6828], ["O", 0.9466, 0.5745, 0.7759], ["O", 0.9697, 0.5472, 0.6416], ["O", 0.6882, 0.2892, 0.4902], ["O", 0.4497, 0.733, 0.9073], ["O", 0.3638, 0.5352, 0.8794], ["O", 0.3415, 0.642, 0.7806], ["Ge", 0.5897, 0.8669, 0.8176], ["Ge", 0.4555, 0.5542, 0.6679], ["O", 0.9069, 0.8039, 0.7843], ["Ge", 0.4264, 0.0953, 0.7031], ["Ge", 0.8995, 0.0717, 0.7201], ["O", 0.2666, 0.1791, 0.9083], ["O", 0.951, 0.0273, 0.9042], ["Ge", 0.5714, 0.2137, 0.4991], ["O", 0.9107, 0.3638, 0.8017], ["Ge", 0.026, 0.8255, 0.5578], ["O", 0.3782, 0.4382, 0.7553], ["O", 0.7788, 0.4284, 0.6271], ["O", 0.3999, 0.8427, 0.9736], ["O", 0.613, 0.6069, 0.9718], ["O", 0.3461, 0.8714, 0.7644], ["Ge", 0.1641, 0.3484, 0.8136], ["O", 0.7715, 0.0179, 0.7193], ["O", 0.273, 0.7942, 0.8382], ["Ge", 0.3575, 0.7715, 0.8], ["O", 0.4091, 0.1914, 0.6689], ["O", 0.0648, 0.6977, 0.8313], ["O", 0.1206, 0.5977, 0.9745], ["O", 0.0857, 0.9352, 0.582], ["O", 0.3021, 0.043, 0.7166], ["O", 0.6842, 0.125, 0.7814], ["O", 0.9149, 0.2057, 0.7393], ["O", 0.2691, 0.9562, 0.5111], ["Ge", 0.6709, 0.5814, 0.9272], ["O", 0.4146, 0.6532, 0.6353], ["O", 0.8407, 0.4121, 0.8761], ["O", 0.6123, 0.2745, 0.6398], ["O", 0.5996, 0.3967, 0.5729], ["O", 0.0518, 0.0141, 0.5004], ["O", 0.4436, 0.7385, 0.5361], ["O", 0.131, 0.6271, 0.7304], ["O", 0.3587, 0.954, 0.8996], ["O", 0.3593, 0.9069, 0.4333], ["O", 0.7037, 0.2633, 0.9078], ["Ge", 0.4868, 0.4693, 0.8717], ["Ge", 0.0711, 0.4056, 0.8983], ["Ge", 0.5672, 0.2399, 0.8873], ["O", 0.6002, 0.5455, 0.8869], ["O", 0.4382, 0.852, 0.6058], ["O", 0.6109, 0.888, 0.5575], ["O", 0.7295, 0.0454, 0.8726], ["Ge", 0.1332, 0.8209, 0.844], ["O", 0.1658, 0.8476, 0.7096], ["Al", 0.6604, 0.0211, 0.7493], ["O", 0.6056, 0.6805, 0.5924], ["Ge", 0.4301, 0.5711, 0.7512], ["O", 0.388, 0.6116, 0.7058], ["O", 0.8335, 0.6449, 0.8389], ["Ge", 0.8226, 0.8638, 0.5003], ["O", 0.5669, 0.1091, 0.5331], ["O", 0.0925, 0.3354, 0.8565], ["O", 0.4296, 0.4163, 0.6644], ["O", 0.3702, 0.5861, 0.9601], ["O", 0.9512, 0.4235, 0.4603], ["O", 0.5317, 0.2001, 0.8423], ["O", 0.9904, 0.9908, 0.7465], ["Ge", 0.0306, 0.3672, 0.4951], ["O", 0.7541, 0.4404, 0.7412], ["O", 0.6988, 0.3205, 0.825], ["O", 0.1725, 0.1362, 0.5468], ["O", 0.2583, 0.5987, 0.525], ["O", 0.6067, 0.5632, 0.6684], ["O", 0.1851, 0.9723, 0.9523], ["Ge", 0.103, 0.6356, 0.9274], ["O", 0.103, 0.8763, 0.8875], ["O", 0.1195, 0.2253, 0.7013], ["O", 0.941, 0.2708, 0.5155], ["O", 0.4335, 0.521, 0.562], ["Ge", 0.4403, 0.8655, 0.9263], ["Al", 0.0939, 0.6219, 0.6168], ["Ge", 0.8279, 0.3611, 0.9222], ["O", 0.1694, 0.5175, 0.5959], ["O", 0.1727, 0.6738, 0.653], ["Ge", 0.0854, 0.0794, 0.5798], ["O", 0.7444, 0.7512, 0.4864], ["O", 0.1571, 0.4774, 0.7949], ["O", 0.3059, 0.1628, 0.4883], ["O", 0.7938, 0.6943, 0.6319], ["O", 0.4916, 0.7639, 0.8146], ["Ge", 0.1791, 0.6892, 0.4942], ["O", 0.7592, 0.4747, 0.9454], ["O", 0.7287, 0.0554, 0.9537], ["O", 0.1038, 0.915, 0.8079]]}, "definitions": "The barrier for holes is the channel's valence edge less the insulator's, and that for electrons is the insulator's conduction edge less the channel's. By our own rule, the glass's valence edge passes over one filled level for every 20 anions, which in oxides usually puts it 0.2 to 0.7 eV under the highest, and with nitrogen can put it further. Its conduction edge passes over up to as many empty levels that are spread over fewer than ten atoms.", "run_times": ["r²SCAN and HSE06 on the channel's crystal in our DFT code (8 atoms): 52 s on 16 vCPUs (AMD EPYC).", "melt, quench and vibrations of the glass with PET-MAD, 6 runs (115 atoms): 907 to 3,920 s each on 4 vCPUs (AMD EPYC, Intel Xeon).", "r²SCAN relaxation of the glass in our DFT code, 6 runs (115 atoms): 128 to 476 s each on 16 vCPUs (AMD EPYC, Intel Xeon).", "levels of the glass in our DFT code, once with HSE06 and twice with dielectric-dependent PBE0, 6 runs (115 atoms): 392 to 1,211 s each on 16 vCPUs (AMD EPYC).", "melt and quench of the insulator on the channel with PET-MAD, 10 runs (271 atoms): 634 to 6,049 s each on 16 vCPUs (AMD EPYC, Intel Xeon).", "r²SCAN relaxation of the stack in our DFT code, 10 runs (271 atoms): 343 to 614 s each on 16 vCPUs (AMD EPYC, Intel Xeon)."]}